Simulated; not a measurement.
{"formula": "K2Na3At5", "space_group": "C2/m", "property": "electric field gradients and quadrupole couplings", "method": {"name": "r²SCAN+rVV10", "program": "dft", "known_error": "In our tests on 74 crystals, 83 quadrupole couplings of various elements lay typically 10% from the measured ones, and within 25% four times in five, though small ones can be far off."}, "notes": ["The gradients are for atoms at rest. Vzz is the tensor's principal value of largest size. A coupling is the size of eQVzz/h, for the isotope's tabulated quadrupole moment Q (Stone, IAEA, INDC(NDS)-0833, 2021). A site's number counts its element's sites in the structure's order.", "Spin–orbit coupling is left out, which can move the gradients at and beside At. In our tests it moved some heavy elements' by next to nothing, and Bi's in Bi₂Se₃ by over half.", "We haven't compared a gradient at At1, At2 and At3 with measurement, so the known error doesn't cover it.", "The remaining notes are on the crystal's structure and ground state.", "Nearly all the compounds of At from which the hull is built are copies of like elements' compounds, so a missing competing phase is likelier than usual.", "Spin–orbit coupling, left out unless a result names it, is strong in At. In our r²SCAN tests it raised four astatides' formation energies by 0.2 eV per At atom, lowered KAtF₄'s by as much, and narrowed the astatides' gaps by up to 0.9 eV.", "The gap in r²SCAN+rVV10 is typically 20 to 30% too narrow, by our tests.", "With spin–orbit coupling a gap in r²SCAN+rVV10 is usually too narrow, so it needn't be nearer the real one than the gap without."], "caution": "Some of these results are doubtful; see the notes after them.", "structure": {"cell": {"a": 17.189, "b": 4.74, "c": 12.31, "beta": 125.4}, "sites": [["K", "4i", 0.1693, 0, 0.7663], ["Na", "2a", 0, 0, 0], ["Na", "4i", 0.387, 0, 0.6282], ["At", "2d", 0, 0.5, 0.5], ["At", "4i", 0.198, 0, 0.3039], ["At", "4i", 0.4046, 0, 0.0806]], "relaxed_in": "r²SCAN+rVV10", "starting_structure": "a guess, made by putting other elements into another crystal's structure, with its cell estimated from like compounds, by learned potentials and a fit to DFT's volumes"}, "values": {"sites": {"K": {"Vzz_1e21_V_per_m2": -0.13, "asymmetry": 0.33, "isotope": "39K", "quadrupole_coupling_size_MHz": 0.19, "highest_NQR_line_MHz": 0.097}, "Na1": {"Vzz_1e21_V_per_m2": -0.046, "asymmetry": 0.21, "Vzz_axis": "at 31° to its shortest bond (to At)", "isotope": "23Na", "quadrupole_coupling_size_MHz": 0.116, "highest_NQR_line_MHz": 0.058}, "Na2": {"Vzz_1e21_V_per_m2": -0.39, "asymmetry": 0.41, "Vzz_axis": "towards a neighbouring At", "isotope": "23Na", "quadrupole_coupling_size_MHz": 0.971, "highest_NQR_line_MHz": 0.499}, "At1": {"Vzz_1e21_V_per_m2": -13.2, "asymmetry": 0.9}, "At2": {"Vzz_1e21_V_per_m2": 4.22, "asymmetry": 0.25}, "At3": {"Vzz_1e21_V_per_m2": 6.19, "asymmetry": 0.37}}}, "ground_state": {"method": "r²SCAN+rVV10", "program": "dft", "energy_above_hull_meV_per_atom": 32, "magnetic_order": "none"}, "notes_on_the_results": {"notes": ["Where the asymmetry is near 1, Vzz's sign and axis say little."]}, "run_times": {"this_property": ["r²SCAN+rVV10 single point with electric field gradients (10 atoms, 108 k-points): 25 s on 16 vCPUs (Intel Xeon)."]}}